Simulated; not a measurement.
{"formula": "NpNb2O8", "space_group": "C2/m", "property": "magnetic ground state among collinear orders", "method": {"name": "r²SCAN", "program": "dft", "known_error": "On compounds of Ce, Yb and the actinides in our tests, it told rightly whether a magnet has a net moment or is an antiferromagnet in 29 of 41, and gave moments to 30 of 43 that have no magnetic order."}, "notes": ["The moments are spins alone, and a site's is that within a sphere whose radius is about 0.4 of its atom's shortest bond.", "A label such as O1 counts that element's sites, in the structure's order.", "The values with spin–orbit coupling rest on a further run, with no atom moved and the spins started along c. All the others leave it out. A small change in an actinide's spin doesn't show that the coupling matters little.", "A partly filled 5f shell has several states in r²SCAN, and a calculation can end in one that is up to 0.1 eV per atom above the lowest, with another gap and another ranking of the magnetic orders.", "The moments on neptunium are the spins alone, without the orbital moment, which opposes the spin and is usually as large or larger. The real moments on neptunium, and their order, may be quite different, or they may vanish.", "r²SCAN puts the filled 5f levels of neptunium too high and the empty ones too low, so the real gap may be much wider than r²SCAN's, as it was by 1.5 to 2 eV in our tests of three dioxides.", "With spin–orbit coupling a gap in r²SCAN is usually too narrow, so it needn't be nearer the real one than the gap without."], "caution": "Some of these results are doubtful; see the notes after them.", "values": {"magnetic_order": "antiferromagnetic", "kind_of_order_is_decided_in_this_method": true, "net_moment_μB_per_formula_unit": 0.0, "site_moments_μB": {"Np": [0.83, -0.83], "O1": [0.04, -0.04]}, "with_spin_orbit": {"sizes_of_spin_moments_μB": {"Np": 0.77}}, "without_it_on_the_same_k_points": {"sizes_of_spin_moments_μB": {"Np": 0.83}}, "list_of_orders": [{"order": "the ground state's order (spins opposed in all of the Np–Np pairs at 5.13 Å and none at 5.37 Å)", "energy_meV_per_magnetic_atom": -0.6}, {"order": "spins opposed in none of the Np–Np pairs at 5.13 Å and all at 5.37 Å", "energy_meV_per_magnetic_atom": -0.5}, {"order": "spins opposed in none of the Np–Np pairs at 5.13 Å and half at 5.37 Å", "energy_meV_per_magnetic_atom": -0.3}, {"order": "spins opposed in all of the Np–Np pairs at 5.13 Å and half at 5.37 Å", "energy_meV_per_magnetic_atom": -0.2}, {"order": "parallel spins", "energy_meV_per_magnetic_atom": 0}]}, "structure": {"cell": {"a": 8.878, "b": 6.058, "c": 5.126, "beta": 101.91}, "sites": [["Np", "2a", 0, 0, 0], ["Nb", "4i", 0.3282, 0, 0.5225], ["O", "4i", 0.1352, 0, 0.7842], ["O", "4i", 0.4414, 0, 0.2602], ["O", "8j", 0.1606, 0.2076, 0.2983]], "relaxed_in": "r²SCAN", "starting_structure": "a calculated one from the Alexandria database"}, "ground_state": {"method": "r²SCAN", "program": "dft", "energy_above_hull_meV_per_atom": 17}, "notes_on_the_results": {"notes": ["By their coarse meshes of k-points, the list's energies can be several meV off.", "The lowest orders that were compared lie within 1 meV per magnetic atom of each other, so in this method the crystal would order only below about 10 K, if at all, unless other pairs of spins couple more strongly.", "Spins are opposed in all of the Np–Np pairs at 5.13 Å and in none at 5.37 Å. The spins form alternating (001) layers, 5.0 Å apart.", "This is the lowest state found from seven collinear starts. The list's distances and energies, per Np, are from rougher runs with fewer k-points, on the structure relaxed from parallel spins. With the full k-points, and relaxed only where that promised a gain, this state lies 0.6 meV per Np below parallel spins. Relaxing this order promised next to no gain, so its structure is the one to which the parallel start relaxed. The list leaves out further states, from 0.0 up."]}}